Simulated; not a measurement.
{"formula": "C12H24Br2N6S3Zn", "space_group": "R3", "property": "effective masses", "method": {"name": "r²SCAN+rVV10 without spin–orbit coupling or phonons, as the bare bands' conductivity masses, averaged over each edge's carriers at 300 K", "program": "The DFT code and BoltzTraP2 26.3.1"}, "notes": ["A carrier's mass is the harmonic mean over directions.", "The distance to the next band is the least at one k-point, among the states within 0.1 eV of the edge.", "A density-of-states mass gives the effective density of states at 300 K, and can lie under the conductivity mass where a band isn't parabolic.", "Coordinates of k are in the reciprocal axes of the conventional cell.", "The remaining notes are on the crystal's structure and ground state.", "In a crystal of molecules, the gap in r²SCAN+rVV10 was typically 35 to 45% narrower than by G₀W₀ in our tests."], "values": {"electron_mass_mₑ": 6.3, "electron_masses_by_direction_mₑ": {"in the ab plane": 8.2, "along c": 4.3}, "electron_density_of_states_mass_mₑ": 6.0, "effective_density_of_conduction_states_at_300_K_per_cm3": 3.7e+20, "conduction_bottom_at": "zone-boundary point k = (0, 0, 1.5)", "distance_to_the_next_conduction_band_eV": 0.01, "hole_mass_mₑ": 23, "hole_masses_by_direction_mₑ": {"in the ab plane": 21, "along c": 27}, "hole_density_of_states_mass_mₑ": 16, "effective_density_of_valence_states_at_300_K_per_cm3": 1.6e+21, "valence_top_at": "zone-boundary point k = (0.5, 0, 0.5)", "distance_to_the_next_valence_band_eV": 0.01}, "structure": {"cell": {"a": 11.259, "c": 14.097}, "sites": [["N", "9b", 0.0111, 0.7615, 0], ["N", "9b", 0.1045, 0.7318, 0.4121], ["H", "9b", -0.0166, 0.3768, 0.8133], ["H", "9b", 0.0563, 0.6047, 0.1068], ["H", "9b", 0.0541, 0.4628, 0.6448], ["H", "9b", 0.0864, 0.203, 0.2615], ["H", "9b", 0.1673, 0.6895, 0.6236], ["H", "9b", 0.1766, 0.6868, 0.8389], ["H", "9b", 0.1974, 0.752, 0.4366], ["H", "9b", 0.2021, 0.7747, 0.0139], ["Zn", "3a", 0, 0, 0.6179], ["C", "9b", 0.0164, 0.5123, 0.6935], ["C", "9b", 0.0336, 0.6228, 0.3573], ["C", "9b", 0.0394, 0.4846, 0.7939], ["C", "9b", 0.088, 0.8735, 0.1901], ["S", "9b", 0.0904, 0.2322, 0.6478], ["Br", "3a", 0, 0, 0.4414], ["Br", "3a", 0, 0, 0.8695]], "relaxed_in": "r²SCAN+rVV10", "starting_structure": "a measured one from the Crystallography Open Database"}, "ground_state": {"method": "r²SCAN+rVV10", "program": "dft", "energy_above_hull_meV_per_atom": 180, "magnetic_order": "none"}, "notes_on_the_results": {"notes": ["The valence band comes within 0.02 eV of its top at the zone-boundary point k = (0, 0, 1.5) too."], "on_the_method": {"known_error": "We have no test on crystals of molecules or on bands as narrow as its electrons' and holes', whose masses depend strongly on the functional, and whose real carriers often hop as small polarons."}}, "run_times": {"this_property": ["r²SCAN+rVV10 single point with band energies, 4 runs (48 atoms, 3×3×3 k-mesh): from 15 s (bands at 20 k-points) to 79 s (bands at 320 k-points) on 16 vCPUs (AMD EPYC), summing to 3.4 min.", "BoltzTraP2, band interpolation and Boltzmann transport (48 atoms, 10 bands, 147 irreducible k-points): 5 s on 4 vCPUs (AMD EPYC).", "Together these used 54 vCPU-minutes."]}}